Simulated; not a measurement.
{"formula": "RbUOsO6", "space_group": "Imma", "property": "Mössbauer parameters", "of": {"nucleus": "189Os"}, "method": {"name": "r²SCAN", "program": "dft", "known_error": "These runs use the DFT code's usual PAW data, as the ground state did."}, "notes": ["The parameters are for atoms at rest. Velocities are for the γ ray of 36.2 keV. The coupling is eQVzz, for the ground level's tabulated quadrupole moment Q of +860 mb (Stone, IAEA, INDC(NDS)-0833, 2021).", "The hyperfine field rests on the calculated magnetic order, leaves out its orbital and dipolar parts, which can be as large, and isn't given as a value. It has hardly been tested at this nucleus, and may be several times off.", "The isomer shift is against a source of ¹⁸⁹Ir, from the density at the nucleus by a straight line that is fitted to the measured shifts of 5 sites. So few sites, none of them in an alloy, make the known error itself unsure, and three of them are complex ions, which we calculated in salts of our own choice. We haven't compared this nucleus's calculated couplings with measured ones.", "Spin–orbit coupling is left out, which can move the gradients at and beside U and Os. In our tests it moved some heavy elements' by next to nothing, and Bi's in Bi₂Se₃ by over half.", "The gradients are those of the magnetic state, whose order, uneven filling of the orbitals or slight distortion can give a site a gradient or an asymmetry that the structure's symmetry forbids.", "The gradient at Os depends on how its open d shell is filled, which spin–orbit coupling, left out here, can change. In our tests on four salts of Fe with nearly degenerate d orbitals, the splittings were mostly 1.6 to 3 times too large.", "The remaining notes are on the crystal's structure and ground state.", "The ground state's two gaps alone don't show whether spin–orbit coupling has inverted the bands.", "With spin–orbit coupling a gap in r²SCAN is usually too narrow, unless the bands are inverted, so it needn't be nearer the real one than the gap without.", "The magnetic orders were compared without spin–orbit coupling, which is strong on Os, and can change which is lowest.", "r²SCAN can choose the wrong magnetic order, or give one to a crystal that really has none."], "caution": "The crystal's structure or ground state is in some doubt; see the notes after the results.", "structure": {"cell": {"a": 7.28, "b": 7.826, "c": 10.552}, "sites": [["Rb", "4e", 0, 0.25, 0.595], ["U", "4a", 0, 0, 0], ["Os", "4c", 0.25, 0.25, 0.25], ["O", "4e", 0, 0.25, 0.2934], ["O", "4e", 0, 0.25, 0.9225], ["O", "16j", 0.2063, 0.0736, 0.1229]], "relaxed_in": "r²SCAN", "starting_structure": "a calculated one from the Alexandria database"}, "values": {"sites": {"Os": {"isomer_shift_mm_per_s": -0.21, "quadrupole_coupling_mm_per_s": -13.49, "Vzz_1e21_V_per_m2": -18.9, "asymmetry": 0.12, "Vzz_axis": "towards a neighbouring O", "contact_hyperfine_field_T": null}}}, "ground_state": {"method": "r²SCAN", "program": "dft", "energy_above_hull_meV_per_atom": 8, "magnetic_order": "antiferromagnetic"}, "notes_on_the_results": {"notes": ["At Os the calculation gives a contact hyperfine field of size 82.6 T.", "By Löwdin's projections in the DFT code, Os's d orbitals hold 5.69 electrons, and dxy + dx²−y² − (dxz + dyz)/2 − dz² is −0.05, with z along the axis of Vzz. These counts move charge from anions to cations, so they compare only between sites with like neighbours, and to about 0.03 electron. A positive imbalance makes Vzz more positive, but uneven p orbitals, which aren't counted, often outweigh it.", "The remaining notes are on the crystal's structure and ground state.", "Without a U, the gap in r²SCAN of a compound with moments on an open d shell can be several times too narrow."]}, "run_times": {"this_property": ["r²SCAN single point with electric field gradients (18 atoms, 5×5×5 k-mesh, spin-polarised): 2.9 min on 4 vCPUs (Intel Xeon).", "r²SCAN single point (18 atoms, 5×5×5 k-mesh, spin-polarised): 48 s on 16 vCPUs (Intel Xeon).", "Together these used 24 vCPU-minutes."]}}